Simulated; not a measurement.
{"formula": "YInCl4", "space_group": "C2/c", "property": "Bader charges", "method": {"name": "r²SCAN+rVV10, with Bader's analysis of the density", "program": "our DFT code", "known_error": "In our tests on over 100 crystals, our DFT code's and VASP's mean charges of an element differed by 0.01 e in the median, and by about 0.3 e at most, in perchlorates, where our DFT code's match a calculation with all the electrons."}, "notes": ["A Bader charge is not an oxidation state: in a salt it's usually smaller, and in an alloy it also counts how the atoms share the space.", "Our own script averages the atoms' charges, and gives any maximum of the density on a bond between two like atoms of a non-metal or metalloid to those atoms.", "The remaining notes are on the crystal's structure and ground state.", "The gap of a halide in r²SCAN+rVV10 is typically 25 to 35% too narrow, by our tests."], "structure": {"cell": {"a": 15.948, "b": 6.421, "c": 7.082, "beta": 106.46}, "sites": [["Y", "4c", 0.25, 0.25, 0], ["In", "4e", 0, 0.2674, 0.25], ["Cl", "8f", 0.0962, 0.0941, 0.9604], ["Cl", "8f", 0.1906, 0.4141, 0.6417]], "relaxed_in": "r²SCAN+rVV10", "starting_structure": "a calculated one from the Alexandria database"}, "values": {"mean_charges_e": {"Y": 2.19, "In": 0.81, "Cl": -0.75}, "mean_basin_volumes_Å3": {"Y": 13.9, "In": 33.6, "Cl": 31.6}}, "ground_state": {"method": "r²SCAN+rVV10", "program": "our DFT code", "energy_above_hull_meV_per_atom": 25, "magnetic_order": "none"}, "run_times": {"this_property": ["Our DFT code, r²SCAN+rVV10 single point with Bader charges (12 atoms, 120 k-points): 7 s on 16 vCPUs (Intel Xeon)."]}}